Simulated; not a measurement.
{"formula": "LaCrO4", "space_group": "I4_1/amd", "property": "magnetic ordering temperature, exchange couplings and magnons", "method": {"name": "r²SCAN+U (U = 1 eV on Cr) fit to collinear orders' energies, with a classical Monte Carlo", "program": "The DFT code and UppASD 6.0.2", "known_error": "On oxides and fluorides with a U it was mostly too low, and came within a quarter of the measured ordering temperature for 7 of 9 in our first test but only 1 of 11 in a second, where it gave 0.1 to 2 times the measured one, and it was far too high for a ferromagnetic iodide."}, "notes": ["The couplings are from the energies of collinear orders, with the relaxed crystal held. 12 runs were made, in cells of up to 24 atoms. The k-meshes have 48 to 125 points.", "The magnons are from linear spin-wave theory without anisotropy.", "The Curie–Weiss temperature is much rougher than an ordering temperature, and can have the wrong sign where couplings compete.", "A coupling's neighbours are the number of such pairs that an atom of its first site has, on average.", "With the same couplings, quantum spins S would have mean-field and Curie–Weiss temperatures (S + 1)/S times as large as these classical ones.", "With a U the couplings and magnons may still be too strong. Classical spins order too low, which can hide that in the temperature.", "The remaining notes are on the crystal's structure and ground state.", "r²SCAN+U can choose the wrong magnetic order, or give one to a crystal that really has none."], "values": {"neel_temperature_K": 22, "mean_field_temperature_K": 32, "curie_weiss_temperature_K": -39, "model_keeps_the_order": true, "magnon_bandwidth_meV": 16, "fastest_magnon_speed_km_per_s": 6.7, "mean_spins_with_what_they_induce_μB": {"Cr": 1.0}, "chief_couplings": [{"pair": "Cr–Cr", "distance_Å": 4.06, "neighbours": 4, "spins": "opposed", "J_meV": -1.8}, {"pair": "Cr–Cr", "distance_Å": 6.13, "neighbours": 4, "spins": "opposed", "J_meV": -0.49}, {"pair": "Cr–Cr", "distance_Å": 6.18, "neighbours": 8, "spins": "parallel", "J_meV": -0.07}, {"pair": "Cr–Cr", "distance_Å": 6.5, "neighbours": 2, "spins": "parallel", "J_meV": -0.09}, {"pair": "Cr–Cr", "distance_Å": 7.44, "neighbours": 4, "spins": "parallel", "J_meV": -0.05}]}, "structure": {"origin_choice": 2, "cell": {"a": 7.437, "c": 6.504}, "sites": [["La", "4a", 0, 0.75, 0.125], ["Cr", "4b", 0, 0.25, 0.375], ["O", "16h", 0, 0.0756, 0.2065]], "relaxed_in": "r²SCAN+U (U = 1 eV on Cr)", "starting_structure": "a guess, made by putting other elements into another crystal's structure, and relaxing or resizing it with learned potentials"}, "ground_state": {"method": "r²SCAN+U", "program": "dft", "energy_above_hull_meV_per_atom": 2, "magnetic_order": "antiferromagnetic"}, "notes_on_the_results": {"notes": ["They are fitted to E = −Σ J e·e over pairs of unit vectors, so a positive J favours parallel spins. There are 5 couplings, out to 7.4 Å, which take in those of longer bonds. The fit misses the energies by 0.03 meV per spin, where those energies span 9.2 meV per spin.", "All of one atom's couplings add up to: Cr +8.25 meV. In such a sum each counts as positive where it favours this order. In the model, parallel spins lie 9.2 meV per spin above this order, with the structure held.", "In the model this order is stable against every small turn, so no spiral, canting or other order lies lower.", "The remaining notes are on the crystal's structure and ground state.", "In our tests on oxides of tetravalent or pentavalent Cr, so narrow a gap in r²SCAN with a U was typically a quarter of HSE06's. So it may be several times too narrow, though the only one that we could set against measurement was too wide."]}, "run_times": {"this_property": ["r²SCAN+U single point, 7 runs (spin-polarised): from 13 s (12 atoms, 5×5×5 k-mesh) to 49 s (24 atoms, 48 k-points) on 4 vCPUs (AMD EPYC), summing to 3.2 min.", "r²SCAN+U single point, 5 runs (24 atoms, spin-polarised): from 12 s (48 k-points) to 24 s (63 k-points) on 16 vCPUs (AMD EPYC), summing to 83 s.", "UppASD, classical Heisenberg Monte Carlo temperature scan with the model's ground state and spin waves (2 spins and 22 couplings per cell, supercells of some thousands of spins): 17 s on 16 vCPUs (AMD EPYC).", "Together these used 40 vCPU-minutes."]}}